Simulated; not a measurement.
{"formula": "BaBiGaO4", "space_group": "P2_1/m", "property": "phonon spectrum", "method": {"name": "harmonic phonons by finite displacements in r²SCAN", "program": "The DFT code for the forces and phonopy 4.13 for the interpolation, with our own scripts for the force constants and sums", "known_error": "In our tests of r²SCAN on insulators without moments, the highest optical frequency at Γ, without any longitudinal shift, was typically 1.3% from the measured one (91 crystals) and the entropy at 298 K 1.2% (62), with nine in ten within about 6 and 4%, but one soft polar mode was 30% too low."}, "notes": ["The force constants are from frozen waves at 8 distinct wavevectors, on a superlattice that is at least 11 Å across.", "The LO–TO splitting is from Born charges and ε∞ found by perturbation theory with r²SCAN.", "The optical frequencies at Γ are without the shift of the longitudinal modes.", "The sums over the modes are given whether or not the crystal survives to each temperature, and leave out anharmonicity and thermal expansion.", "An instability between the calculated wavevectors could be missed, as could a weak one to a uniform strain.", "The Debye temperature is that of a Debye spectrum with the same mean frequency, and can lie far from the usual one, which rests on the sound waves.", "The dispersion's lines are in the reciprocal axes of the conventional cell, and run from Γ up to the wave that doubles the primitive cell. A point with * is interpolated, which is least sure for the lowest branches, and can make a real mode imaginary. At ζ = 0 the longitudinal modes have their shift for that direction.", "Wavevectors q are in the reciprocal axes of the conventional cell.", "The vibrations are calculated without spin–orbit coupling, which can shift them with such heavy atoms.", "The remaining notes are on the crystal's structure and ground state.", "With spin–orbit coupling a gap in r²SCAN is usually too narrow, so it needn't be nearer the real one than the gap without."], "structure": {"cell": {"a": 6.38, "b": 5.848, "c": 7.489, "beta": 115.08}, "sites": [["Ba", "2e", 0.2052, 0.25, 0.4677], ["Bi", "2e", 0.3069, 0.25, 0.0352], ["Ga", "2e", 0.78, 0.25, 0.7963], ["O", "2e", 0.9565, 0.25, 0.6596], ["O", "2e", 0.9906, 0.25, 0.061], ["O", "4f", 0.4229, 0.5044, 0.2578]], "relaxed_in": "r²SCAN", "starting_structure": "a calculated one from the Alexandria database"}, "values": {"has_imaginary_modes": false, "highest_frequency_cm-1": 715, "optical_frequencies_at_gamma_cm-1": [42, 43, 66, 73, 83, 87, 90, 109, 114, 118, 135, 139, 142, 142, 154, 179, 184, 184, 207, 228, 244, 255, 285, 303, 336, 413, 438, 449, 462, 502, 506, 548, 550, 580, 599, 643, 658, 677, 679], "highest_longitudinal_frequency_at_gamma_cm-1": 715, "frequencies_at_zone_boundary_cm-1": {"q = (0, 0, 1/2)": [17, 32, 35, 37, 46, 65, 76, 84, 85, 98, 116, 121, 122, 123, 139, 152, 158, 163, 172, 186, 196, 201, 235, 236, 263, 298, 321, 333, 420, 432, 464, 464, 507, 529, 548, 549, 584, 622, 653, 666, 679, 680], "q = (1/2, 0, 1/2)": [26, 28, 35, 44, 53, 61, 74, 74, 94, 98, 103, 114, 126, 127, 129, 140, 155, 159, 173, 177, 193, 210, 231, 251, 257, 292, 298, 336, 418, 433, 452, 470, 511, 525, 548, 550, 584, 619, 639, 672, 684, 693], "q = (1/2, 0, 0)": [26, 33, 35, 49, 52, 55, 64, 72, 92, 101, 102, 116, 126, 132, 137, 138, 140, 152, 180, 189, 190, 207, 233, 248, 263, 295, 298, 333, 414, 437, 468, 477, 518, 521, 546, 551, 580, 602, 642, 662, 686, 698], "q = (0, 1/2, 1/2)": [39, 39, 53, 53, 57, 57, 80, 80, 92, 92, 115, 115, 120, 120, 140, 140, 186, 186, 189, 189, 213, 213, 258, 258, 274, 274, 292, 292, 443, 443, 458, 458, 503, 503, 584, 584, 624, 624, 634, 634, 678, 678], "q = (1/2, 1/2, 0)": [41, 41, 49, 49, 64, 64, 66, 66, 92, 92, 105, 105, 130, 130, 153, 153, 172, 172, 192, 192, 210, 210, 255, 255, 266, 266, 296, 296, 445, 445, 470, 470, 494, 494, 582, 582, 621, 621, 624, 624, 690, 690], "q = (0, 1/2, 0)": [45, 45, 47, 47, 52, 52, 80, 80, 84, 84, 111, 111, 127, 127, 161, 161, 166, 166, 190, 190, 213, 213, 249, 249, 266, 266, 308, 308, 437, 437, 476, 476, 484, 484, 583, 583, 613, 613, 653, 653, 677, 677], "q = (1/2, 1/2, 1/2)": [45, 45, 51, 51, 65, 65, 70, 70, 96, 96, 115, 115, 118, 118, 141, 141, 174, 174, 188, 188, 220, 220, 250, 250, 260, 260, 302, 302, 436, 436, 474, 474, 494, 494, 590, 590, 622, 622, 626, 626, 686, 686]}, "dispersion_cm-1": {"(ζ, 0, 0)": {"ζ = 0": [0, 0, 0, 42, 43, 66, 73, 83, 87, 91, 109, 114, 133, 135, 139, 142, 146, 154, 179, 184, 201, 207, 228, 255, 257, 285, 303, 336, 413, 438, 462, 501, 506, 522, 548, 550, 580, 601, 643, 666, 677, 698], "ζ = 1/4*": [21, 24, 38, 42, 43, 62, 70, 75, 83, 101, 106, 113, 129, 134, 138, 140, 143, 153, 179, 185, 197, 206, 231, 252, 259, 289, 302, 335, 414, 437, 465, 489, 507, 527, 547, 551, 580, 602, 642, 664, 682, 699], "ζ = 1/2": [26, 33, 35, 49, 52, 55, 64, 72, 92, 101, 102, 116, 126, 132, 137, 138, 140, 152, 180, 189, 190, 207, 233, 248, 263, 295, 298, 333, 414, 437, 468, 477, 518, 521, 546, 551, 580, 602, 642, 662, 686, 698]}, "(0, ζ, 0)": {"ζ = 0": [0, 0, 0, 43, 49, 66, 73, 83, 87, 90, 114, 118, 134, 135, 139, 142, 154, 159, 184, 184, 201, 207, 228, 244, 275, 285, 303, 336, 437, 438, 449, 462, 502, 506, 548, 580, 599, 643, 647, 658, 677, 679], "ζ = 1/4*": [19, 27, 47, 49, 51, 71, 72, 77, 86, 87, 107, 116, 130, 133, 146, 151, 163, 169, 179, 188, 210, 215, 229, 247, 274, 276, 299, 328, 437, 438, 456, 469, 496, 497, 566, 582, 599, 635, 649, 656, 677, 678], "ζ = 1/2": [45, 45, 47, 47, 52, 52, 80, 80, 84, 84, 111, 111, 127, 127, 161, 161, 166, 166, 190, 190, 213, 213, 249, 249, 266, 266, 308, 308, 437, 437, 476, 476, 484, 484, 583, 583, 613, 613, 653, 653, 677, 677]}, "(0, 0, ζ)": {"ζ = 0": [0, 0, 0, 42, 43, 66, 73, 83, 87, 91, 109, 114, 130, 135, 139, 142, 154, 179, 180, 184, 187, 207, 228, 249, 255, 303, 313, 336, 413, 438, 462, 468, 506, 528, 548, 550, 580, 625, 643, 677, 677, 681], "ζ = 1/4*": [16, 22, 34, 39, 41, 66, 71, 83, 84, 97, 112, 118, 126, 129, 141, 144, 154, 173, 178, 183, 193, 204, 228, 246, 259, 300, 318, 335, 416, 435, 463, 467, 507, 529, 548, 550, 582, 624, 646, 672, 679, 680], "ζ = 1/2": [17, 32, 35, 37, 46, 65, 76, 84, 85, 98, 116, 121, 122, 123, 139, 152, 158, 163, 172, 186, 196, 201, 235, 236, 263, 298, 321, 333, 420, 432, 464, 464, 507, 529, 548, 549, 584, 622, 653, 666, 679, 680]}}, "density_of_states": {"bin_width_cm-1": 40, "percent_of_modes": [4, 14, 10, 11, 9, 6, 6, 5, 1, 0, 4, 6, 4, 2, 5, 5, 4, 3]}, "mean_frequency_cm-1": 285, "mean_frequency_by_element_cm-1": {"Ba": 94, "Bi": 107, "Ga": 248, "O": 386}, "debye_temperature_of_the_mean_frequency_K": 547, "widest_gap_cm-1": 76, "branch_groups": [{"branches": 28, "range_cm-1": [0, 337], "kinetic_energy_percent": {"O": 41, "Ba": 21, "Bi": 20, "Ga": 17}}, {"branches": 6, "range_cm-1": [413, 531], "kinetic_energy_percent": {"O": 89}}, {"branches": 8, "range_cm-1": [546, 715], "kinetic_energy_percent": {"O": 90}}], "zero_point_energy_meV_per_atom": 53.0, "vibrational_free_energy_meV_per_atom": {"50 K": 52, "100 K": 48, "200 K": 32, "298 K": 7, "600 K": -109, "1000 K": -318}, "vibrational_entropy_J_per_K_mol_atoms": {"50 K": 4.4, "100 K": 10.7, "200 K": 20.7, "298 K": 28.3, "600 K": 43.9, "1000 K": 56.1}, "isochoric_heat_capacity_J_per_K_mol_atoms": {"50 K": 6.5, "100 K": 11.7, "200 K": 17.4, "298 K": 20.5, "600 K": 23.6, "1000 K": 24.4}, "isochoric_specific_heat_at_298_K_J_per_g_K": 0.298, "mean_on_site_force_constant_N_per_m": {"Ba": 90, "Bi": 278, "Ga": 372, "O": 179}, "rms_displacement_along_one_axis_at_298_K_Å": {"Ba": 0.115, "Bi": 0.115, "Ga": 0.106, "O": 0.145}, "rms_displacement_along_one_axis_at_0_K_Å": {"Ba": 0.041, "Bi": 0.036, "Ga": 0.041, "O": 0.067}, "rms_displacement_by_axis_at_298_K_Å": {"Ba": {"a": 0.103, "b": 0.134, "c": 0.098}, "Bi": {"a": 0.114, "b": 0.127, "c": 0.101}, "Ga": {"a": 0.1, "b": 0.107, "c": 0.108}, "O": {"a": 0.138, "b": 0.156, "c": 0.148}}}, "ground_state": {"method": "r²SCAN", "program": "dft", "energy_above_hull_meV_per_atom": 70, "magnetic_order": "none"}, "notes_on_the_results": {"notes": ["The zone's boundary is listed only where a wave doubles the cell. The softest mode there has 58% of its kinetic energy on Bi, 30% on O and 11% on Ga, and moves the atoms mostly along b. O moves furthest.", "The remaining notes are on the crystal's structure and ground state.", "Without spin–orbit coupling, a wide gap in r²SCAN of an oxide of Bi is typically within about 10% of the measured edge of absorption."]}, "run_times": {"this_property": ["r²SCAN single point (14 atoms, 96 k-points): 17 s on 4 vCPUs (AMD EPYC).", "r²SCAN single point, 109 runs: from 8 s (14 atoms, 96 k-points) to 35 s (28 atoms, 48 k-points) on 16 vCPUs, summing to 31 min.", "r²SCAN DFPT permittivity and Born charges with their ground state (14 atoms, 36 k-points, further k-points of its own for the field's response): 11 s on 16 vCPUs (AMD EPYC).", "phonopy, phonon spectrum and thermal properties from given force constants (14 atoms): 3 s on 4 vCPUs (AMD EPYC).", "phonopy, phonon density of states from given force constants (14 atoms): 3 s on 4 vCPUs (AMD EPYC).", "phonopy, phonon dispersion from given force constants (14 atoms): 2 s on 4 vCPUs (AMD EPYC).", "Together these used 8.3 vCPU-hours."]}}